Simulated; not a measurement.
{"formula": "Bi2MnTe4", "space_group": "C2/m", "property": "Bader charges", "method": {"name": "r²SCAN+rVV10, with Bader's analysis of the density", "program": "our DFT code", "known_error": "In our tests on over 100 crystals, our DFT code's and VASP's mean charges of an element differed by 0.01 e in the median, and by about 0.3 e at most, in perchlorates, where our DFT code's match a calculation with all the electrons."}, "notes": ["Sites are numbered by element in the order of the structure's list, and are given only where an element's atoms differ by 0.05 e or more.", "A Bader charge is not an oxidation state: in a salt it's usually smaller, and in an alloy it also counts how the atoms share the space.", "Our own script averages the atoms' charges, and gives any maximum of the density on a bond between two like atoms of a non-metal or metalloid to those atoms.", "The values leave out spin–orbit coupling.", "The remaining notes are on the crystal's structure and ground state.", "A non-collinear magnetic order, of which none was calculated, may be lower.", "The ground state's band edges weren't searched for again with spin–orbit coupling, so its gap with that may be too wide. The ground state's two gaps alone don't show whether spin–orbit coupling has inverted the bands.", "Without spin–orbit coupling, the gap in r²SCAN+rVV10 of a compound of Pb, Bi or Po can be far wider than the real one, as it is in PbTe and Bi₂Te₃.", "With spin–orbit coupling a gap in r²SCAN+rVV10 is usually too narrow, unless the bands are inverted, so it needn't be nearer the real one than the gap without.", "r²SCAN+rVV10 can choose the wrong magnetic order, or give one to a crystal that really has none."], "caution": "The crystal's structure or ground state is in some doubt; see the notes after the results.", "values": {"mean_charges_e": {"Bi": 0.79, "Mn": 1.0, "Te": -0.65}, "charges_of_unlike_sites_e": {"Te1": -0.6, "Te2": -0.64, "Te3": -0.64, "Te4": -0.71}, "mean_basin_volumes_Å3": {"Bi": 27.6, "Mn": 14.3, "Te": 39.0}}, "structure": {"cell": {"a": 14.202, "b": 4.324, "c": 16.332, "beta": 115.98}, "sites": [["Bi", "4i", 0.2228, 0, 0.3756], ["Bi", "4i", 0.3531, 0, 0.1377], ["Mn", "2a", 0, 0, 0], ["Mn", "2c", 0, 0, 0.5], ["Te", "4i", 0.0179, 0, 0.1772], ["Te", "4i", 0.168, 0, 0.6809], ["Te", "4i", 0.3411, 0, 0.9528], ["Te", "4i", 0.4051, 0, 0.5617]], "relaxed_in": "r²SCAN+rVV10", "starting_structure": "a guess, made by putting other elements into another crystal's structure, and relaxing or resizing it with learned potentials"}, "ground_state": {"method": "r²SCAN+rVV10", "program": "our DFT code", "energy_above_hull_meV_per_atom": 25, "magnetic_order": "antiferromagnetic"}, "notes_on_the_results": {"notes": ["The remaining notes are on the crystal's structure and ground state.", "Another structure of this formula, a measured one (COD 7210230) in space group R-3m, lies 13 meV per atom below the crystal."]}, "run_times": {"this_property": ["Our DFT code, r²SCAN+rVV10 single point with Bader charges (28 atoms, 60 k-points, spin-polarised): 1.8 min on 16 vCPUs (AMD EPYC)."]}}